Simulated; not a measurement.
{"formula": "Zr4SiC2Sb", "space_group": "P-6m2", "property": "electric field gradients and quadrupole couplings", "method": {"name": "r²SCAN", "program": "dft", "known_error": "In our tests on 74 crystals, 83 quadrupole couplings of various elements lay typically 10% from the measured ones, and within 25% four times in five, though small ones can be far off."}, "notes": ["The gradients are for atoms at rest. Vzz is the tensor's principal value of largest size. A coupling is the size of eQVzz/h, for the isotope's tabulated quadrupole moment Q (Stone, IAEA, INDC(NDS)-0833, 2021). A site's number counts its element's sites in the structure's order.", "Spin–orbit coupling is left out, which can move the gradients at and beside Sb. In our tests it moved some heavy elements' by next to nothing, and Bi's in Bi₂Se₃ by over half.", "At Zr1, Zr2, Si and C, a coarser mesh of k-points may change the gradient by up to a quarter, or by 0.04 × 10²¹ V/m² where it is small."], "structure": {"cell": {"a": 3.384, "c": 13.777}, "sites": [["Zr", "2g", 0, 0, 0.3332], ["Zr", "2h", "1/3", "2/3", 0.1498], ["Si", "1a", 0, 0, 0], ["C", "2i", "2/3", "1/3", 0.2424], ["Sb", "1d", "1/3", "2/3", 0.5]], "relaxed_in": "r²SCAN", "starting_structure": "a calculated one from the Open Quantum Materials Database"}, "values": {"sites": {"Zr1": {"Vzz_1e21_V_per_m2": 2.41, "asymmetry": 0.0, "isotope": "91Zr", "quadrupole_coupling_size_MHz": 10.2, "highest_NQR_line_MHz": 3.07}, "Zr2": {"Vzz_1e21_V_per_m2": 0.46, "asymmetry": 0.0, "isotope": "91Zr", "quadrupole_coupling_size_MHz": 1.95, "highest_NQR_line_MHz": 0.584}, "Si": {"Vzz_1e21_V_per_m2": -8.28, "asymmetry": 0.0}, "C": {"Vzz_1e21_V_per_m2": 0.1, "asymmetry": 0.0}, "Sb": {"Vzz_1e21_V_per_m2": -23.6, "asymmetry": 0.0, "Vzz_axis": "along c", "isotope": "121Sb", "quadrupole_coupling_size_MHz": 310, "highest_NQR_line_MHz": 93.0}}}, "ground_state": {"method": "r²SCAN", "program": "dft", "energy_above_hull_meV_per_atom": 102, "magnetic_order": "none"}, "notes_on_the_results": {"notes": ["By Löwdin's projections, Sb's p orbital along the axis of Vzz holds 1.34 electrons, and the two across it 1.11 each on average. These counts move charge from anions to cations, so they compare only between sites with like neighbours, and to about 0.03 electron. In our tests such counts followed large changes of a gradient, but not always those of about 10%."]}, "run_times": {"this_property": ["r²SCAN single point with electric field gradients (8 atoms, 3,456 k-points): 14 s on 16 vCPUs (AMD EPYC).", "r²SCAN single point with electric field gradients (8 atoms, 1,805 k-points): 21 s on 4 vCPUs (Intel Xeon).", "r²SCAN single point (8 atoms, 900 k-points): 23 s on 4 vCPUs (Intel Xeon).", "Together these used 6.7 vCPU-minutes."]}}